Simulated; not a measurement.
{"formula": "Ag2CuGeS4", "space_group": "I-4", "property": "surface energy and work function", "of": {"face": "(1 1 0)", "terminations": ["S, with AgGe at 0.14 Å beneath it as cut", "S, with AgCu at 0.18 Å beneath it as cut"]}, "method": {"name": "r²SCAN on a slab", "program": "dft", "known_error": "In our r²SCAN tests, work functions were 0.2 eV too low on average and up to 0.7 (37 faces of 16 crystals), and five elements' mean surface energies within 21% of measurement; compounds' are untested."}, "notes": ["The surface stress is rough: in our test on one face of a metal, it went from 0.8 to 1.9 N/m with the mesh and the thickness.", "The cut breaks 4.8 Ag–S (2.51 to 2.53 Å), 2.4 Cu–S (2.27 Å) and 2.4 Ge–S (2.24 Å) bonds per nm², for the two new faces together.", "The slab's two sides differ, so its energy and stress are their means, and any pair of numbers is in the order of the terminations.", "The slab is bare and stoichiometric. A learned potential (PET-OMat) chose its cut and starting positions, from which r²SCAN relaxed it, with its middle held. A reconstruction may have been missed, and no other thickness was tried."], "caution": "The crystal's structure or ground state is in some doubt; see the notes after the results.", "structure": {"cell": {"a": 5.63, "c": 10.469}, "sites": [["Ag", "2a", 0, 0, 0], ["Ag", "2c", 0, 0.5, 0.25], ["Cu", "2b", 0, 0, 0.5], ["Ge", "2d", 0, 0.5, 0.75], ["S", "8g", 0.2098, 0.2539, 0.6252]], "relaxed_in": "r²SCAN", "starting_structure": "a calculated one from the Alexandria database", "slab": {"atoms": 24, "thickness_A": 11.9, "surface_cell": {"a": 6.58, "b": 6.58, "gamma": 105.5}}}, "values": {"mean_surface_energy_J_per_m2": 0.47, "work_function_eV": [5.64, 5.91], "mean_tensile_surface_stress_averaged_over_directions_N_per_m": 0.1, "outer_atoms_move_out_from_slab_middle_A": [{"S": 0.3}, {"S": 0.16}]}, "ground_state": {"method": "r²SCAN", "program": "dft", "energy_above_hull_meV_per_atom": 18, "magnetic_order": "none", "kind_of_order_is_decided_in_this_method": false}, "notes_on_the_results": {"notes": ["Another cut of this face gives 0.54 J/m², as the mean of its two sides.", "Another cut of this face gives 0.57 J/m².", "The remaining notes are on the crystal's structure and ground state.", "The magnetic order is undecided, since the lowest states are too close to rank with confidence."]}, "run_times": {"this_property": ["The learned potential PET-OMat, first guess at the structure, which DFT may not use (8 atoms): 7 s on 4 vCPUs (AMD EPYC).", "The learned potential PET-OMat, screening and relaxations of candidate slabs, 3 runs (at most 112 atoms): from 61 s (1 face) to 6.1 min (14 faces) on 16 vCPUs (AMD EPYC), summing to 8.5 min.", "r²SCAN relaxation in a fixed cell, 6 runs (cell with vacuum): from 63 s (24 atoms, 42 k-points, 5 steps) to 5.5 min (48 atoms, 18 k-points, 7 steps) on 16 vCPUs (Intel Xeon), summing to 15 min.", "r²SCAN single point, 12 runs: from 42 s (8 atoms, 1,377 k-points) to 5.0 min (48 atoms, 45 k-points, cell with vacuum) on 16 vCPUs (Intel Xeon), summing to 28 min.", "Together these used 14 vCPU-hours.", "These runs were for 6 cuts of its faces together."]}}